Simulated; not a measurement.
{"material": "amorphous Lu₂Zr₂O₇ on GaN", "family": "amorphous insulators on GaN and silicon carbide", "design": {"channel": "GaN", "host": "Lu", "guest": "Zr", "share": 0.5, "nitrogen": 0}, "what": "one cell of amorphous Lu₂Zr₂O₇", "formula": "Lu18Zr18O63", "method": "Quenched from the melt with the learned potential PET-MAD, which also gave the vibrations, and relaxed with its cell in r²SCAN (our DFT code). The gap with vibrations is from one snapshot, so its difference from the gap at rest is noisy. A gap is at Γ. It passes over one filled level for every 20 anions, and up to as many empty ones that are spread over fewer than ten atoms. The optical permittivity is from r²SCAN in VASP.", "check_against_measurements": {"summary": "Barriers for holes were compared with 18 photoemission values from three groups, mostly of simple oxides on GaN. A change of insulator within one group's values was 0.63 eV off, against 1.03 eV for predicting no change, but among the metal oxides alone it was hardly better than predicting no change. Barriers for electrons failed the same check (1.6 eV off, no better than no change), and oxynitrides, the interface's own dipole and the other properties are unchecked.", "properties": {"barrier for holes": {"bar": "missed, with an error in a change of 0.63 eV, where 0.5 was allowed and predicting no change gives 1.03", "least_change_taken_as_resolved": "0.65 eV"}}, "failed": {"barrier for electrons": "an error in a change of 1.63 eV, against a bar of 0.50 and 1.60 for predicting no change"}}, "known_limit": "Against 12 measured cases on GaN and SiC, ten of this method's conduction edges were within about 0.8 eV, as often high as low. MgO's was about 3 eV too low, and that of an oxide of Al and Ti 1.5 eV too high. So a change in the barrier for electrons between insulators was no better than predicting none.", "caveats": ["By our own rule, a cell is partly crystallised if its cations' strongest Bragg peak is over half a perfect crystal's. Glassy ones have 0.15 to 0.4 of it, and some lie between.", "The hybrid's gaps of these glasses can miss those of real films by about 2 eV either way. Silica's is 9.9 eV against a measured 8.9 (Afanas'ev and Stesmans, 2000), and MgO's barriers on GaN are 2.3 eV for holes and 0.1 for electrons, against a measured 1.2 and 2.8 (Supardan and colleagues, 2019)."], "quench_ps": 13.8, "partly_crystallised": false, "density_g_cm3": 7.149, "optical_permittivity_zz": 3.969, "gap_ev": {"r2scan": 4.257, "hse06": 5.412, "dielectric_dependent_pbe0": 6.194, "dielectric_dependent_pbe0_with_vibrations": 5.706}, "cations": {"Lu": {"anions_around": 6.389, "median_bond_angstrom": 2.237}, "Zr": {"anions_around": 6.111, "median_bond_angstrom": 2.115}}, "largest_force_left_ev_angstrom": 0.043, "structure_from_learned_potential": {"lattice_angstrom": [[11.039, 0.0, 0.0], [0.0, 11.039, 0.0], [0.0, 0.0, 11.039]], "sites_fractional": [["Lu", 0.4241, 0.0944, 0.7719], ["Lu", 0.6448, 0.8783, 0.9907], ["Lu", 0.8311, 0.5545, 0.6995], ["Zr", 0.3909, 0.6039, 0.3436], ["Zr", 0.6529, 0.344, 0.7039], ["O", 0.2746, 0.2006, 0.6901], ["O", 0.0938, 0.3786, 0.9398], ["Lu", 0.7454, 0.4863, 0.1104], ["O", 0.789, 0.2954, 0.0887], ["O", 0.5682, 0.4128, 0.0545], ["O", 0.2752, 0.2946, 0.4584], ["O", 0.2482, 0.1628, 0.2449], ["O", 0.9499, 0.3487, 0.4342], ["Lu", 0.1048, 0.5632, 0.1741], ["O", 0.0879, 0.5084, 0.3716], ["O", 0.4969, 0.1482, 0.1963], ["O", 0.3694, 0.4822, 0.7905], ["O", 0.0132, 0.1605, 0.7162], ["Zr", 0.0989, 0.9203, 0.0541], ["O", 0.4948, 0.0717, 0.9435], ["Zr", 0.3931, 0.4363, 0.0975], ["O", 0.7087, 0.0509, 0.081], ["Lu", 0.6621, 0.0762, 0.503], ["O", 0.441, 0.4045, 0.2855], ["Zr", 0.3484, 0.3638, 0.627], ["O", 0.9606, 0.5946, 0.5589], ["Zr", 0.1628, 0.0765, 0.611], ["Zr", 0.1447, 0.5703, 0.541], ["O", 0.3496, 0.2751, 0.0283], ["O", 0.5477, 0.9885, 0.6614], ["O", 0.8403, 0.7447, 0.7346], ["O", 0.2546, 0.8161, 0.9435], ["O", 0.1726, 0.4383, 0.6681], ["O", 0.9099, 0.578, 0.2149], ["O", 0.693, 0.8251, 0.2522], ["Zr", 0.9267, 0.2633, 0.594], ["Zr", 0.6832, 0.852, 0.7115], ["O", 0.0647, 0.166, 0.4837], ["O", 0.0118, 0.236, 0.2115], ["O", 0.7634, 0.8987, 0.5457], ["Zr", 0.1843, 0.8135, 0.7665], ["O", 0.7529, 0.4493, 0.5503], ["O", 0.4479, 0.6169, 0.1582], ["O", 0.2457, 0.9012, 0.1744], ["Lu", 0.6093, 0.2198, 0.0153], ["Lu", 0.4061, 0.8722, 0.573], ["Zr", 0.8614, 0.1319, 0.1645], ["O", 0.7588, 0.2022, 0.6121], ["Lu", 0.925, 0.7033, 0.9287], ["O", 0.3165, 0.5252, 0.4921], ["O", 0.345, 0.7234, 0.7106], ["Lu", 0.1526, 0.2417, 0.0676], ["O", 0.0283, 0.8765, 0.8892], ["O", 0.5712, 0.7339, 0.5995], ["O", 0.5377, 0.2266, 0.4508], ["O", 0.785, 0.7591, 0.0403], ["O", 0.289, 0.9597, 0.7192], ["Zr", 0.6462, 0.7685, 0.419], ["Zr", 0.498, 0.6154, 0.7312], ["Zr", 0.1131, 0.2978, 0.3508], ["O", 0.3815, 0.7689, 0.4107], ["O", 0.0947, 0.6437, 0.8051], ["O", 0.2645, 0.5637, 0.0167], ["O", 0.0437, 0.7363, 0.0874], ["O", 0.6553, 0.517, 0.7765], ["Lu", 0.605, 0.4176, 0.4235], ["Zr", 0.1933, 0.4996, 0.8513], ["Lu", 0.6087, 0.9959, 0.242], ["O", 0.8646, 0.5176, 0.9507], ["O", 0.4941, 0.2628, 0.7166], ["O", 0.7434, 0.4387, 0.2988], ["O", 0.206, 0.396, 0.1958], ["O", 0.051, 0.9298, 0.6662], ["O", 0.9535, 0.9661, 0.1562], ["O", 0.9045, 0.382, 0.7298], ["O", 0.7567, 0.0964, 0.3207], ["O", 0.5508, 0.9372, 0.4197], ["O", 0.7492, 0.9603, 0.8396], ["Lu", 0.9462, 0.8, 0.543], ["Lu", 0.3628, 0.0546, 0.0864], ["Lu", 0.2023, 0.8521, 0.3619], ["Zr", 0.8813, 0.5176, 0.3908], ["O", 0.5781, 0.7594, 0.8388], ["O", 0.194, 0.0664, 0.9947], ["O", 0.8133, 0.6953, 0.4154], ["O", 0.9524, 0.1426, 0.9798], ["O", 0.1561, 0.7486, 0.5598], ["O", 0.0136, 0.829, 0.3662], ["Lu", 0.8971, 0.3248, 0.9158], ["Lu", 0.883, 0.7831, 0.2216], ["O", 0.2676, 0.9903, 0.4823], ["Lu", 0.93, 0.0275, 0.8249], ["O", 0.7111, 0.2672, 0.8571], ["Zr", 0.3957, 0.232, 0.3307], ["Zr", 0.3381, 0.7513, 0.0933], ["O", 0.5692, 0.6062, 0.3818], ["O", 0.2394, 0.6786, 0.2478], ["O", 0.5126, 0.4585, 0.6005], ["O", 0.4768, 0.8802, 0.1051]]}, "structure_after_r2scan": {"lattice_angstrom": [[11.017, -0.131, 0.163], [-0.131, 10.966, 0.017], [0.163, 0.017, 11.155]], "sites_fractional": [["Lu", 0.4228, 0.0932, 0.7741], ["Lu", 0.6467, 0.8768, 0.9884], ["Lu", 0.8308, 0.5553, 0.6997], ["Zr", 0.3907, 0.6052, 0.3398], ["Zr", 0.6517, 0.3422, 0.7047], ["O", 0.2727, 0.2001, 0.6921], ["O", 0.0928, 0.384, 0.9437], ["Lu", 0.7471, 0.4838, 0.1156], ["O", 0.7906, 0.295, 0.0881], ["O", 0.5699, 0.4103, 0.0618], ["O", 0.2715, 0.2908, 0.4627], ["O", 0.2448, 0.1659, 0.2491], ["O", 0.9499, 0.3444, 0.4352], ["Lu", 0.1061, 0.5629, 0.1748], ["O", 0.0894, 0.5089, 0.3718], ["O", 0.4951, 0.1452, 0.2004], ["O", 0.3686, 0.4779, 0.7919], ["O", 0.0147, 0.1626, 0.716], ["Zr", 0.1015, 0.9179, 0.053], ["O", 0.4949, 0.0728, 0.9425], ["Zr", 0.3924, 0.434, 0.1003], ["O", 0.7078, 0.049, 0.0803], ["Lu", 0.6636, 0.0784, 0.4995], ["O", 0.4381, 0.4008, 0.2874], ["Zr", 0.3449, 0.3649, 0.6279], ["O", 0.9614, 0.5958, 0.5574], ["Zr", 0.1652, 0.0782, 0.6065], ["Zr", 0.1467, 0.5712, 0.5409], ["O", 0.3505, 0.2728, 0.0286], ["O", 0.5487, 0.9895, 0.6614], ["O", 0.8388, 0.7472, 0.7338], ["O", 0.2554, 0.8171, 0.9417], ["O", 0.1724, 0.4426, 0.6707], ["O", 0.912, 0.5763, 0.2174], ["O", 0.6975, 0.8253, 0.2574], ["Zr", 0.9283, 0.2609, 0.5954], ["Zr", 0.6823, 0.8556, 0.7103], ["O", 0.0613, 0.1602, 0.4829], ["O", 0.0109, 0.2339, 0.2125], ["O", 0.7653, 0.9, 0.5438], ["Zr", 0.1839, 0.8137, 0.767], ["O", 0.7512, 0.4504, 0.5502], ["O", 0.448, 0.6172, 0.156], ["O", 0.2458, 0.9025, 0.1702], ["Lu", 0.6102, 0.219, 0.0177], ["Lu", 0.4068, 0.8716, 0.5702], ["Zr", 0.8607, 0.1304, 0.1622], ["O", 0.7581, 0.2005, 0.6137], ["Lu", 0.9232, 0.7035, 0.9293], ["O", 0.3165, 0.5237, 0.4891], ["O", 0.3407, 0.7186, 0.7121], ["Lu", 0.1495, 0.2431, 0.0649], ["O", 0.0309, 0.878, 0.8899], ["O", 0.5702, 0.7358, 0.6], ["O", 0.5369, 0.2268, 0.4535], ["O", 0.7832, 0.759, 0.043], ["O", 0.2887, 0.9599, 0.7124], ["Zr", 0.6515, 0.7682, 0.4232], ["Zr", 0.4965, 0.6133, 0.7305], ["Zr", 0.1142, 0.2928, 0.3493], ["O", 0.3774, 0.7684, 0.4102], ["O", 0.0894, 0.6444, 0.8071], ["O", 0.2686, 0.5665, 0.015], ["O", 0.0428, 0.7339, 0.0849], ["O", 0.6514, 0.517, 0.7745], ["Lu", 0.6012, 0.4201, 0.4259], ["Zr", 0.194, 0.5058, 0.8525], ["Lu", 0.6038, 0.9897, 0.2417], ["O", 0.8616, 0.5174, 0.9493], ["O", 0.4916, 0.2627, 0.7142], ["O", 0.7446, 0.4347, 0.3029], ["O", 0.2067, 0.3975, 0.1921], ["O", 0.0511, 0.9312, 0.6663], ["O", 0.9533, 0.965, 0.1526], ["O", 0.9035, 0.3831, 0.7269], ["O", 0.754, 0.0953, 0.3173], ["O", 0.5517, 0.9351, 0.4225], ["O", 0.7499, 0.9626, 0.8374], ["Lu", 0.9493, 0.8016, 0.5426], ["Lu", 0.3621, 0.0581, 0.0874], ["Lu", 0.2064, 0.8554, 0.3592], ["Zr", 0.8836, 0.5139, 0.394], ["O", 0.5757, 0.7598, 0.8386], ["O", 0.1961, 0.068, 0.9945], ["O", 0.8158, 0.6933, 0.4161], ["O", 0.9549, 0.1466, 0.9789], ["O", 0.1578, 0.7514, 0.5585], ["O", 0.0173, 0.8319, 0.3646], ["Lu", 0.8971, 0.3266, 0.9122], ["Lu", 0.8855, 0.7817, 0.2243], ["O", 0.2748, 0.9961, 0.477], ["Lu", 0.9338, 0.027, 0.8264], ["O", 0.7089, 0.2701, 0.857], ["Zr", 0.3946, 0.2258, 0.3378], ["Zr", 0.339, 0.7503, 0.0889], ["O", 0.5671, 0.6082, 0.3808], ["O", 0.2408, 0.6813, 0.245], ["O", 0.5099, 0.4625, 0.6009], ["O", 0.479, 0.8807, 0.1057]]}, "run_times": ["r²SCAN and HSE06 on the channel's crystal in our DFT code (4 atoms): 11 s on 16 vCPUs (Intel Xeon).", "melt, quench and vibrations of the glass with PET-MAD, 6 runs (99 atoms): 1,345 to 3,132 s each on 4 vCPUs (AMD EPYC, Intel Xeon).", "r²SCAN relaxation of the glass in our DFT code, 6 runs (99 atoms): 239 to 642 s each on 16 vCPUs (AMD EPYC, Intel Xeon).", "levels of the glass in our DFT code, once with HSE06 and twice with dielectric-dependent PBE0, 6 runs (99 atoms): 578 to 1,385 s each on 16 vCPUs (AMD EPYC, Intel Xeon).", "melt and quench of the insulator on the channel with PET-MAD, 10 runs (287 atoms): 1,192 to 1,655 s each on 16 vCPUs (AMD EPYC).", "r²SCAN relaxation of the stack in our DFT code, 10 runs (377 atoms): 521 to 1,500 s each on 16 vCPUs (Intel Xeon)."]}